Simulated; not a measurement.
{"formula": "HoNi2P2", "space_group": "I4/mmm", "property": "optical response and colour of a metal", "method": {"name": "r²SCAN", "program": "our DFT code", "known_error": "In our tests on 21 metals, its reflectance near 633 nm missed the measured one by 4 percentage points in the median, but by 19 to 28 in copper, TiN and AuAl₂, and in an earlier test by 38 in VN."}, "notes": ["The spectrum is that of independent particles, without local fields or spin–orbit coupling. The free electrons' damping isn't calculated, but taken as 0.1 eV. The transitions between bands are smeared by 0.1 eV, and their lifetimes, which would smooth peaks and dips, are left out.", "A reflectance is a flat surface's at normal incidence, and the colour is that of its mirror reflection in daylight. They and ε are means over polarisations. The film is free-standing and has that mean ε, and the sunlight is AM1.5G. The sphere is far smaller than the wavelength, and a value for a range is a mean over photon energy.", "The 4f electrons of Ho are held in the core, so every transition from or to them is missing.", "The lowest plasmon is taken as the first energy at which ε₁ rises through zero with an ε₂ under 2, or under 5 if that zero is sharp. The strongest peak of energy loss can lie far higher. Over 8 eV ε₁ often grazes zero, so the plasmon can be many eV wide, and another zero could have counted. Its energy hasn't been tested against measurement.", "The remaining notes are on the crystal's structure and ground state.", "Ho is calculated as trivalent, with its 4f electrons held in the core, so their moment and levels are left out. Its PAW file is pslibrary's, regenerated with an added f projector that was set by agreement with VASP."], "values": {"unscreened_plasma_energy_of_free_electrons_eV": 4.31, "least_unscreened_plasma_energy_over_polarisations_eV": 4.09, "polarisation_of_plasmon_and_onset": "along c", "lowest_plasmon_eV": 18.84, "interband_onset_eV": null, "reflectance_percent": {"450 nm": 43, "550 nm": 43, "633 nm": 47, "650 nm": 49}, "permittivity_at_633_nm": {"ε1": 1.8, "ε2": 13}, "interband_ε2": {"0.5 eV": 14, "0.75 eV": 27, "1 eV": 30, "1.25 eV": 31, "1.5 eV": 19, "2 eV": 13, "3 eV": 12, "5 eV": 7.6}, "colour_CIELAB": {"L*": 72, "a*": 2, "b*": 0, "C*": 2}, "sunlight_absorbed_by_an_opaque_piece_percent": 48, "daylight_through_a_10_nm_film_percent": 33, "width_of_hyperbolic_range_eV": 0.0, "absorption_of_a_small_sphere_in_water_um2_per_um3": {"400 to 700 nm": 16, "700 to 1350 nm": 6.0}, "mean_interband_ε2_from_800_to_2500_nm": 26}, "structure": {"cell": {"a": 3.847, "c": 9.284}, "sites": [["Ho", "2a", 0, 0, 0], ["Ni", "4d", 0, 0.5, 0.25], ["P", "4e", 0, 0, 0.3764]], "relaxed_in": "r²SCAN", "starting_structure": "a measured one from the Crystallography Open Database"}, "ground_state": {"method": "r²SCAN", "program": "our DFT code", "energy_above_hull_meV_per_atom": 0, "magnetic_order_without_4f_moments": "none"}, "notes_on_the_results": {"notes": ["The free electrons' plasma energy is 4.31 eV (4.1 across c and 4.7 along c). The plasmon is given for light polarised along c, where the crystal conducts best. That polarisation's ε₁ first rises through zero at 0.74 eV, but with an ε₂ of 41 that is too damped to count as a plasmon. The lowest zero that is sharp, or has little loss, is the plasmon at 18.84 eV.", "Up to 8 eV, the mean ε₂ of the transitions between bands has local peaks of 33 at 1.1 eV, 9.3 at 5.6 eV and 12 at 7.0 eV. For light polarised along c, the ε₂ of the transitions between bands is already over 1 at 0.3 eV, the lowest energy that is looked at, so no onset is given. A clear window, in which it stays under 1 just above the plasmon, is looked for only where the plasmon lies under 5 eV.", "At 633 nm, by axis, ε is 4.8 + 14i across c and −4.2 + 11i along c. Depending on the polarisation, it reflects 43% across c and 53% along c, a contrast of 10 points.", "The absorption of a small sphere of it in water has no strong, clear peak between 0.5 and 5 eV, but rises to 48 μm² per μm³ by 5 eV. The sphere's plasmon needs ε₁ near −3.5 and a small ε₂.", "From 1.45 eV to 2.36 eV, ε₁ is negative for one polarisation and positive for another, and that is the widest of several such stretches. But to count as hyperbolic it has to be larger in size than ε₂ in both, and no such range is 0.05 eV wide. Within that stretch it comes nearest at 1.97 eV, where ε is 4.8 + 14i across c and −3.8 + 11i along c."]}, "run_times": {"this_property": ["Our DFT code, r²SCAN single point with independent-particle optics (5 atoms, 864 k-points, 38 empty bands): 2.5 min on 4 vCPUs (AMD EPYC)."]}}